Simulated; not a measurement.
{"formula": "Ti3VRh2", "space_group": "Cmmm", "property": "relaxed structure and formation energy", "method": {"name": "r²SCAN", "program": "dft", "known_error": "On magnetic metals in our tests, it missed measured formation enthalpies by 0.08 eV per atom and volumes by 2% on average. Its competing phases and elements may have used any of our builds. Put on one zero, their energies agreed within 0.13 meV per atom in nine of ten, but about one magnetic run in fifty ended in another state."}, "notes": ["A learned potential took the relaxation's first steps, and DFT finished it. No distortion of lower symmetry was looked for, except any that an order of spins or orbitals brings, so the crystal may be unstable against one.", "The hull is built from a list of measured and predicted phases of these elements, in the same method. Most of those were relaxed by a learned potential and then loosely by DFT, which in a few left the potential's cell as it was.", "In our tests the cohesive energies of 22 transition metals missed by 0.4 eV per atom on average, and a compound carries its elements' errors in proportion.", "The states at the Fermi level are averaged over about 0.1 eV.", "A label such as Ti1 counts that element's sites, in the structure's order.", "The formation energy is relative to ω-Ti (lower in r²SCAN than its usual form), bcc V and fcc Rh.", "Our list of phases has no other structure of this formula, so none was compared.", "A non-collinear magnetic order, of which none was calculated, may be lower.", "r²SCAN can give a metal moments that are too large, or that the real one lacks, and can choose the wrong order."], "caution": "Some of these results are doubtful; see the notes after them.", "values": {"formation_energy_eV_per_atom": -0.623, "energy_above_hull_meV_per_atom": 2, "cohesive_energy_eV_per_atom": 5.56, "band_gap_eV": 0.0, "states_at_fermi_level_per_eV_per_atom": 0.5, "unenhanced_sommerfeld_coefficient_mJ_per_K2_per_mol_of_atoms": 1.18, "density_g_per_cm3": 7.54, "volume_Å3_per_atom": 14.69, "magnetic_order": "antiferromagnetic", "kind_of_order_is_decided_in_this_method": true, "net_moment_μB_per_formula_unit": 0.0, "dimensions_of_bonding": 3, "is_polar": false, "nearest_neighbours_Å": {"Ti–V": 2.65, "Ti–Rh": 2.68}, "neighbours": {"Ti1": "4 V at 2.68 Å, 4 Rh at 2.68 Å and 6 Ti (2 at 3.05 and 4 at 3.08 Å)", "Ti2": "2 V at 2.65 Å, 6 Rh at 2.68 Å and 6 Ti (2 at 3.05, 2 at 3.08 and 2 at 3.14 Å)", "V": "8 Ti (4 at 2.65 and 4 at 2.68 Å), 2 V at 3.05 Å and 4 Rh at 3.11 Å", "Rh": "8 Ti at 2.68 Å, 4 Rh (2 at 3.05 and 2 at 3.09 Å) and 2 V at 3.11 Å"}, "lowest_mixture_of_other_formulas": [{"formula": "Ti4VRh3", "space_group": "I4/mmm", "share_of_atoms": 0.556, "formation_energy_eV_per_atom": -0.683, "structure_is_by_analogy": true}, {"formula": "Ti2Rh", "space_group": "I4/mmm", "share_of_atoms": 0.333, "formation_energy_eV_per_atom": -0.667, "structure_is_from": "the Materials Project"}, {"formula": "V7Rh", "space_group": "I4/mmm", "share_of_atoms": 0.111, "formation_energy_eV_per_atom": -0.214, "structure_is_from": "Alexandria"}], "energy_above_that_mixture_meV_per_atom": 2}, "structure": {"cell": {"a": 4.399, "b": 13.145, "c": 3.049}, "sites": [["Ti", "2a", 0, 0, 0], ["Ti", "4i", 0, 0.3355, 0], ["V", "2c", 0.5, 0, 0.5], ["Rh", "4j", 0, 0.1676, 0.5]], "relaxed_in": "r²SCAN", "before_relaxation": {"source": "a guess, made by putting other elements into another crystal's structure, and relaxing or resizing it with learned potentials", "space_group": "Cmmm", "cell": {"a": 4.371, "b": 13.13, "c": 3.057}, "sites": [["Ti", "2a", 0, 0, 0], ["Ti", "4i", 0, 0.3371, 0], ["V", "2c", 0.5, 0, 0.5], ["Rh", "4j", 0, 0.1682, 0.5]]}}, "notes_on_the_results": {"notes": ["The relaxed crystal is itself among the listed phases, one built by analogy with a form of Ti₃VGa₂.", "In its magnetic order, a distortion shifts atoms by up to 0.02 Å, which is averaged out in the structure that is given."]}, "run_times": {"relaxation_and_ground_state": ["The learned potential PET-OMat, first guess at the structure, which DFT may not use (6 atoms): 7 s on 4 vCPUs (Intel Xeon).", "r²SCAN single point, 9 runs: from 12 s (6 atoms, 96 k-points, spin-polarised) to 68 s (6 atoms, 972 k-points, spin-polarised) on 4 vCPUs, summing to 4.8 min.", "r²SCAN single point, 12 runs (spin-polarised): from 10 s (24 atoms, 96 k-points, light settings) to 44 s (24 atoms, 288 k-points) on 16 vCPUs (AMD EPYC), summing to 4.0 min.", "r²SCAN relaxation, 5 runs (spin-polarised): from 16 s (6 atoms, 432 k-points, 6 steps) to 81 s (24 atoms, 288 k-points, 5 steps) on 16 vCPUs (AMD EPYC), summing to 3.4 min.", "r²SCAN single point (12 atoms, 480 k-points, spin-polarised): 90 s on 16 vCPUs (AMD EPYC).", "r²SCAN single point with band energies (24 atoms, 288 k-points, bands at 118 k-points, spin-polarised): 94 s on 16 vCPUs (AMD EPYC).", "Together these used 3.1 vCPU-hours."]}}